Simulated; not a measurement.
{"formula": "ZnBeSe2", "space_group": "P-4m2", "property": "surface energy and band edges", "of": {"face": "(0 0 1)", "termination": "half a plane of Zn, with Se at 1.50 Å beneath it as cut"}, "method": {"name": "r²SCAN on a slab, with HSE06 for the band edges that are marked so", "program": "dft", "known_error": "In our tests on ten faces, ionisation energies were on average 0.4 eV off in HSE06 and 0.8 in r²SCAN, and up to 1.1 and 1.7 too low (MgO), and seven faces' affinities 0.3 and 0.4 eV off on average, and up to 0.9 and 1.2; the surface energy is untested."}, "notes": ["The band edges are the crystal's own, and leave out the face's states in the gap.", "The cut leaves half of one plane on each side, and a face that ends in a whole plane can have very different values.", "The cut breaks 13.8 Zn–Se (2.43 Å) bonds per nm², for the two new faces together.", "The slab is bare and stoichiometric. A learned potential (PET-OMat) chose its cut and starting positions, from which r²SCAN relaxed it, with its middle held. A reconstruction may have been missed.", "The remaining notes are on the crystal's structure and ground state.", "The gap in r²SCAN is typically 20 to 30% too narrow, by our tests."], "caution": "Some of these results are doubtful; see the notes after them.", "values": {"surface_energy_J_per_m2": 0.8, "ionisation_energy_eV": 5.4, "electron_affinity_eV": 2.39, "ionisation_energy_hse06_eV": 5.66, "electron_affinity_hse06_eV": 2.16, "gap_at_face_eV": 2.8, "empty_surface_states_below_conduction_bottom_eV": 0.22, "tensile_surface_stress_averaged_over_directions_N_per_m": -0.5, "outer_atoms_move_out_from_slab_middle_A": {"Zn": -1.09}}, "structure": {"cell": {"a": 3.812, "c": 5.469}, "sites": [["Zn", "1a", 0, 0, 0], ["Be", "1c", 0.5, 0.5, 0.5], ["Se", "2g", 0, 0.5, 0.275]], "relaxed_in": "r²SCAN", "starting_structure": "a calculated one from the Open Quantum Materials Database", "slab": {"atoms": 32, "thickness_A": 21.9, "surface_cell": {"a": 5.39, "b": 5.39, "gamma": 90.0}}}, "ground_state": {"method": "r²SCAN", "program": "dft", "energy_above_hull_meV_per_atom": 27, "magnetic_order": "none"}, "notes_on_the_results": {"notes": ["Relaxing moves Zn atoms by up to 1.1 Å, so the values are of a face that has rearranged, and may no longer end as it was cut.", "Another cut of this face gives 0.7 J/m²."]}, "run_times": {"this_property": ["The learned potential PET-OMat, first guess at the structure, which DFT may not use (4 atoms): 13 s on 4 vCPUs (Intel Xeon).", "The learned potential PET-OMat, screening and relaxations of candidate slabs, 3 runs (at most 128 atoms): from 28 s (1 face) to 2.6 min (12 faces) on 16 vCPUs, summing to 3.8 min.", "r²SCAN relaxation in a fixed cell, 6 runs (cell with vacuum): from 6 s (16 atoms, 15 k-points, 4 steps) to 26 s (40 atoms, 9 k-points, 4 steps) on 16 vCPUs, summing to 73 s.", "r²SCAN relaxation in a fixed cell, 2 runs (24 atoms, 9 k-points, cell with vacuum, 4 steps): 23 to 25 s each on 4 vCPUs (AMD EPYC).", "r²SCAN single point, 15 runs: from 5 s (4 atoms, 168 k-points) to 59 s (24 atoms, 24 k-points, cell with vacuum) on 4 vCPUs, summing to 7.4 min.", "r²SCAN single point (40 atoms, 12 k-points, cell with vacuum): 10 s on 16 vCPUs (AMD EPYC).", "r²SCAN single point with band energies, 4 runs (cell with vacuum): from 13 s (32 atoms, 16 k-points, bands at 17 k-points) to 40 s (40 atoms, 12 k-points, bands at 22 k-points) on 16 vCPUs, summing to 1.9 min.", "r²SCAN single point with band energies, 2 runs (4 atoms, bands at 1 k-point): 5 s (64 k-points) and 5 s (108 k-points) on 4 vCPUs (Intel Xeon).", "HSE06 single point (4 atoms, 64 k-points): 6 s on 16 vCPUs (AMD EPYC).", "HSE06 single point, 4 runs (cell with vacuum): from 13 s (16 atoms, 12 k-points) to 55 s (24 atoms, 9 k-points) on 16 vCPUs, summing to 2.4 min.", "Together these used 3.1 vCPU-hours.", "These runs were for 4 cuts of its faces together."]}}